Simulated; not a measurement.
{"formula": "Zr2ON2", "space_group": "I4/mmm", "property": "refractive index and optical absorption", "method": {"name": "r²SCAN by independent particles, moved to HSE06's gap, without excitons, local fields, phonons or spin–orbit coupling", "program": "dft", "known_error": "In our tests on 54 crystals with direct gaps over 1.2 eV, it missed the refractive index measured below the gap by 3% on average, while Abbe numbers were about a quarter too high, and absorption near the edge was often only half the measured."}, "notes": ["The onsets share the error of HSE06's gap. In our tests on 150 semiconductors to which it gave 1 to 4 eV, HSE06 missed the measured gap by 0.3 eV on average, and was up to about 1 eV too narrow in ionic ones.", "The remaining notes are on the crystal's structure and ground state.", "The gap in r²SCAN is typically 20 to 30% too narrow, by our tests."], "structure": {"cell": {"a": 4.013, "c": 11.053}, "sites": [["Zr", "4e", 0, 0, 0.1776], ["O", "2a", 0, 0, 0], ["N", "4d", 0, 0.5, 0.25]], "relaxed_in": "r²SCAN", "starting_structure": "a calculated one from the Open Quantum Materials Database"}, "values": {"refractive_index_at_long_wavelengths": 2.24, "electronic_permittivity": 5.02, "refractive_index_at_589_nm": 2.36, "refractive_index_at_589_nm_by_polarisation": {"across c": 2.47, "along c": 2.12}, "birefringence_at_long_wavelengths": 0.253, "birefringence_at_589_nm": 0.346, "abbe_number": 13, "onset_of_direct_absorption_at_1_per_μm_eV": 3.05, "onset_above_band_gap_eV": 0.36, "onset_of_direct_absorption_at_10_per_μm_eV": 3.39, "direct_absorption_at_589_nm_per_μm": 0, "efficiency_of_an_ideal_solar_cell_0.5_μm_thick_by_direct_absorption_percent": 3.4}, "ground_state": {"method": "r²SCAN", "program": "dft", "energy_above_hull_meV_per_atom": 53, "magnetic_order": "none"}, "notes_on_the_results": {"notes": ["Every transition is moved up by 0.66 eV, which makes the least direct gap 3.05 eV, as in HSE06. The band gap in HSE06 is 2.69 eV, and without phonons nothing is absorbed between the two.", "The transition across r²SCAN's least direct gap, at Γ, is allowed: its Kane energy 2|p|²/m is 4.75 eV, as a mean over polarisations (7.1 across c and 0.00 along c). That is summed over the 2 transitions within about 0.03 eV of the lowest.", "Some polarisation reaches 1 per μm at 3.05 eV, and at 4.90 eV all of them do, a spread of 1.85 eV. By axis, it is first reached at 3.05 eV across c and 4.90 eV along c.", "Up to 10 eV, the mean ε₂, smoothed by 0.1 eV, has peaks of 2.1 at 3.6 eV, 6.0 at 4.9 eV and 7.3 at 8.1 eV.", "Sunlight (AM1.5G) offers 4.1 mA/cm² above the band gap of 2.69 eV, of which a film 500 nm thick on a mirror, with no reflection at its front, absorbs 1.6 by direct transitions. With only the radiative loss of a perfect absorber with that gap, a film's efficiency would be 3.4%. With so indirect a gap a real film also absorbs with a phonon's help, as silicon does, and could be far more efficient.", "The remaining notes are on the crystal's structure and ground state.", "The crystal's relaxation began in space group C2/m with 5 atoms in the primitive cell, and ended within 0.03 Å of the higher symmetry of space group I4/mmm.", "The crystal lies 53 meV per atom above another structure of this formula, one from the Materials Project in space group P1."]}, "run_times": {"this_property": ["HSE06 single point with band energies (5 atoms, 147 k-points, bands at 6 k-points): 7 s on 16 vCPUs (Intel Xeon).", "r²SCAN single point with independent-particle optics (5 atoms, 200 k-points, 100-point k-mesh for the optics, 49 bands, k·p interpolation between the k-points): 11 s on 4 vCPUs (AMD EPYC).", "r²SCAN single point with independent-particle optics (5 atoms, 200 k-points, 1 k-point for the optics, 19 empty bands): 3 s on 4 vCPUs (AMD EPYC).", "Together these used 2.8 vCPU-minutes."]}}